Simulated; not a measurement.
{"molecule": "Y(iPr)Cl2", "what": "The cross section and rate for the ionisation of dichloro(isopropyl)yttrium by electrons, with its polarisability, in the gas", "formula": "C3H7Cl2Y", "ligands": {"iPr": "isopropyl"}, "about": "Each species is calculated as one molecule in vacuum, in its lowest form found. Molecules are chosen to fill series, and some have never been made.", "note": "Y(iPr)Cl2 has 2 further Y–C contacts at a bonding distance (2.76, 2.78 Å) and 2 further Y–H contacts at a bonding distance (2.44, 2.47 Å).", "series": ["The ions of M(iPr)Cl2, in the gas", "The ions of YCl2X, in the gas"], "method": {"structure": "The lowest form found of the neutral, a singlet, from starts that the learned potential OrbMol-v2 proposed. It was relaxed in ωB97X-D3(BJ), in PySCF.", "cross_section": "The binary-encounter-Bethe (BEB) model of Kim and Rudd (Phys. Rev. A 50, 3954), a formula with no fitted constant, on the binding and kinetic energies of Hartree–Fock orbitals from PySCF 2.15.1. Those are in def2-TZVP. The level with the largest share (100%) of the orbital that ωB97X-D3(BJ)'s ion lacks is moved to ωB97M-V's vertical ionisation energy, as is any that lies above that, and the others keep Hartree–Fock's energies, which are often too deep. The rates depend strongly on those levels, so they're rougher than the peak. It's the total over all the ions that a collision gives, but leaves out excitation followed by autoionisation. Orbitals of like energies are listed together. Atoms beyond Ne have that basis uncontracted, and SBKJC core potentials, after Huo and Kim (Chem. Phys. Lett. 319, 576). Ionisation from those cores is left out.", "on_G₀W₀'s_levels": "The same sum, on ωB97X-D3(BJ)'s orbitals in that basis, with their binding energies from PySCF's G₀W₀ (density-fitted, by analytic continuation), and with no level moved. Each estimates a band of the photoelectron spectrum, without spin–orbit coupling, though beyond about 20 eV a real band often breaks up into satellites. Levels that DFT puts deeper than 40 eV only keep DFT's energies, and are marked so. A level's make-up is Löwdin's, in the free atoms' orbitals.", "dipole_and_polarisability": "ωB97M-V without its VV10 term, in PySCF, with all electrons in x2c-TZVPPall and diffuse functions. The polarisability is the electronic part alone, from the dipole in small static fields."}, "checks_against_measurements": ["On 1 measured peak cross section of a transition metal's compound, BEB on Hartree–Fock's levels is off by 0.30 Å² (2.0%), but that is too few to judge. BEB on G₀W₀'s levels is off by 9.7%.", "The rates, and the cross sections away from the peak, aren't checked.", "On 23 measured first photoelectron bands of transition metals' compounds (mostly closed shells), G₀W₀ is off by a mean of 0.25 eV (2.6%) and at most 0.7 eV, which passes the limit of 5% that was set beforehand. Their deeper levels aren't checked.", "On 16 measured polarisabilities (of hydrides, halides, three metallocenes and OsO4), ωB97M-V is off by a mean of 0.31 Å³ (3.6%), which passes the limit of 6% that was set beforehand, as do its trends. It had no case like this one, so this counts as unchecked."], "vertical_ionisation_energy_eV": {"ωB97M-V": 8.49, "PBE0-D3(BJ)": 8.34, "r²SCAN-D4": 8.21, "B2GP-PLYP-D3(BJ)": 8.42, "CCSD(T)": 8.5}, "Hartree–Fock_orbitals_[binding_eV,kinetic_eV,electrons]": [[9.2, 31.6, 2, "moved to the ionisation energy"], [11.9, 22.3, 4], [12.1, 21.7, 4], [12.5, 25.4, 2], [12.9, 24.0, 2], [13.7, 33.8, 2], [13.8, 29.0, 2], [15.4, 26.1, 2], [15.9, 27.6, 2], [16.8, 24.3, 2], [17.4, 25.1, 2], [21.6, 33.4, 2], [26.1, 34.7, 2], [27.9, 16.7, 4], [29.0, 33.8, 2], [36.5, 35.2, 6], [61.5, 24.3, 2], [305.8, 435.9, 6]], "BEB_cross_section_Å²": {"10 eV": 0.302, "12 eV": 0.72, "15 eV": 2.99, "20 eV": 7.3, "30 eV": 13.0, "50 eV": 17.6, "70 eV": 18.5, "100 eV": 17.8, "200 eV": 13.9, "500 eV": 8.03, "1000 eV": 4.84}, "its_peak": {"eV": 71, "Å²": 18.5}, "BEB_rate_coefficient_for_Maxwellian_electrons_m³_per_s": {"kT = 2 eV": {"value": 5.5e-16, "with_the_methods'_highest_and_lowest_ionisation_energies": [5.5e-16, 6.2e-16]}, "kT = 3 eV": {"value": 4.2e-15, "with_the_methods'_highest_and_lowest_ionisation_energies": [4.2e-15, 4.4e-15]}, "kT = 5 eV": {"value": 2.6e-14, "with_the_methods'_highest_and_lowest_ionisation_energies": [2.6e-14, 2.7e-14]}, "kT = 10 eV": {"value": 1.3e-13, "with_the_methods'_highest_and_lowest_ionisation_energies": [1.3e-13, 1.3e-13]}}, "on_G₀W₀'s_levels": {"G₀W₀_levels_[binding_eV,kinetic_eV,electrons,make-up]": [[8.6, 32.3, 2, "61% C 2p"], [11.2, 22.6, 4, "96% Cl 3p"], [11.4, 22.0, 4, "89% Cl 3p"], [11.7, 25.7, 2, "87% Cl 3p"], [12.1, 24.2, 2, "85% Cl 3p"], [12.8, 34.3, 2, "73% C 2p, 22% H 1s"], [13.0, 29.7, 2, "53% C 2p, 41% H 1s"], [14.6, 26.8, 2, "56% C 2p, 36% H 1s"], [14.9, 28.3, 2, "67% C 2p, 28% H 1s"], [15.6, 24.7, 2, "65% C 2p, 29% H 1s"], [16.1, 25.7, 2, "65% C 2p, 27% H 1s"], [19.3, 34.2, 2, "33% C 2p, 32% C 2s"], [23.1, 35.6, 2, "48% C 2s, 34% H 1s"], [23.5, 16.5, 4, "87% Cl 3s"], [25.1, 34.7, 2, "57% C 2s, 23% H 1s"], [33.0, 35.3, 6, "96% Y 4p"], [54.5, 24.5, 2, "97% Y 4s", "DFT's"], [279.9, 435.5, 6, "99% C 1s", "DFT's"]], "BEB_cross_section_Å²": {"10 eV": 0.274, "12 eV": 1.03, "15 eV": 3.88, "20 eV": 8.75, "30 eV": 15.1, "50 eV": 20.0, "70 eV": 20.7, "100 eV": 19.8, "200 eV": 15.3, "500 eV": 8.77, "1000 eV": 5.27}, "its_peak": {"eV": 68, "Å²": 20.7}, "BEB_rate_coefficient_for_Maxwellian_electrons_m³_per_s": {"kT = 2 eV": 6.7e-16, "kT = 3 eV": 5.1e-15, "kT = 5 eV": 3.2e-14, "kT = 10 eV": 1.6e-13}, "agreement": "Its first level, at 8.58 eV, is 1% above ωB97M-V's vertical ionisation energy. Its peak is 12% above that on Hartree–Fock's levels, and its rate at kT = 3 eV is 23% above theirs."}, "in_ωB97M-V": {"dipole_moment_D": 4.3, "mean_polarisability_Å³": 15.6}, "atoms_in_ωB97X-D3(BJ)_Å": "Y 0.000 0.000 0.000; C -1.572 -1.566 -1.677; C -0.238 -1.983 -1.064; C -0.466 -2.705 0.260; H -2.332 -2.369 -1.699; H -2.087 -0.753 -1.089; H -1.462 -1.155 -2.692; H 0.396 -2.550 -1.756; H -0.848 -2.020 1.074; H -1.249 -3.486 0.224; H 0.455 -3.145 0.670; Cl 1.597 0.027 1.873; Cl -0.488 2.034 -1.303", "run_times": ["ωB97X-D3(BJ) relaxations of a neutral species, with its vibrations, and its single points in four functionals and with spin–orbit coupling, and its ions at that structure, its Hartree–Fock orbitals and its dipole in small fields, in PySCF (13 atoms): 518 s on 8 vCPUs (Intel Xeon).", "ωB97X-D3(BJ) single points of a neutral and its cation, with the neutral's Hartree–Fock orbitals and G0W0 levels, in PySCF (13 atoms): 172 s on 8 vCPUs (AMD EPYC)."]}